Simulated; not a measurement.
{"formula": "(NH4)2NaVF6", "space_group": "C2/m", "property": "magnetic ground state among collinear orders", "method": {"name": "r²SCAN+U (U = 1 eV on V)", "program": "dft", "known_error": "On oxides and halides with a U in our tests, it told rightly whether a magnet has a net moment or is an antiferromagnet in 158 of 184, missed measured ordered moments by 0.3 μB on average, and gave an order to 10 of 11 that really have none. Its competing phases and elements may have used any of our builds. Put on one zero, their energies agreed within 0.13 meV per atom in nine of ten, but about one magnetic run in fifty ended in another state."}, "notes": ["The moments are spins alone, and a site's is that within a sphere whose radius is about 0.4 of its atom's shortest bond.", "In our tests on five chlorides and bromides, the gap in r²SCAN with a U was up to 1.5 eV too narrow. We have tested no fluoride, whose gap may be several eV too narrow.", "With a U, an order of the d orbitals can distort a crystal far more than it really does."], "caution": "Some of these results are doubtful; see the notes after them.", "structure": {"cell": {"a": 10.237, "b": 5.921, "c": 5.857, "beta": 123.2}, "sites": [["Na", "2a", 0, 0, 0], ["V", "2d", 0, 0.5, 0.5], ["N", "4i", 0.2529, 0, 0.7578], ["H", "4i", 0.1414, 0, 0.5912], ["H", "4i", 0.2541, 0, 0.9358], ["H", "8j", 0.191, 0.3604, 0.2495], ["F", "4i", 0.2665, 0, 0.2396], ["F", "8j", 0.0162, 0.268, 0.2862]], "relaxed_in": "r²SCAN+U (U = 1 eV on V)", "starting_structure": "a calculated one from the Materials Project"}, "values": {"magnetic_order": "ferromagnetic", "kind_of_order_is_decided_in_this_method": false, "net_moment_μB_per_formula_unit": 2.0, "magnetisation_T": 0.16, "site_moments_μB": {"V": 1.53}, "list_of_orders": [{"order": "spins opposed in none of the V–V pairs at 5.86 Å, 2/3 at 5.92 Å and all at 6.04 Å", "energy_meV_per_magnetic_atom": -0.1}, {"order": "spins opposed in all of the V–V pairs at 5.86 Å, 2/3 at 5.92 Å and none at 6.04 Å", "energy_meV_per_magnetic_atom": -0.1}, {"order": "spins opposed in all of the V–V pairs at 5.86 Å, 2/3 at 5.92 Å and half at 6.04 Å", "energy_meV_per_magnetic_atom": -0.1}, {"order": "spins opposed in none of the V–V pairs at 5.86 Å, 2/3 at 5.92 Å and half at 6.04 Å", "energy_meV_per_magnetic_atom": -0.1}, {"order": "parallel spins", "energy_meV_per_magnetic_atom": 0}]}, "ground_state": {"method": "r²SCAN+U", "program": "dft", "energy_above_hull_meV_per_atom": 0}, "notes_on_the_results": {"notes": ["By their coarse meshes of k-points, the list's energies can be several meV off.", "The lowest orders that were compared lie within 1 meV per magnetic atom of each other, so in this method the crystal would order only below about 10 K, if at all, unless other pairs of spins couple more strongly.", "The crystal's relaxation moved far from the starting structure.", "The crystal's relaxation began in space group Fm-3m with 18 atoms in the primitive cell, and didn't keep that symmetry.", "The magnetic order is undecided, since the lowest states are too close to rank with confidence. One of them has opposed spins and no net moment, and the values are for another.", "No state is clearly lower than this one, of those found from seven collinear starts. The list's distances and energies, per V, are from rougher runs with fewer k-points, on the structure relaxed from parallel spins. With the full k-points, and relaxed only where that promised a gain, the best other state lies 0.1 meV per V lower. That is so slight that parallel spins are shown by convention. The gap depends on the order: in r²SCAN+U and on the same k-points, another state, with opposed spins and no net moment, has a gap that is 0.06 eV wider. The list leaves out further states, from 0.0 up.", "The electrons with a U may settle in several states, and this is the lowest that a search found in this cell. The orbitals with a U have less symmetry than the starting structure, and the atoms were free to follow. A run that starts from free atoms' orbitals, with high parallel spins, ends instead in a metal. That lies 32 meV per atom above the lowest state that a search of the orbitals finds, with both on a starting guess that a learned potential had relaxed and DFT hadn't."]}}